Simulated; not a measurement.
{"formula": "MgTiPd2Bi2", "space_group": "I-42d", "property": "refractive index and optical absorption", "method": {"name": "r²SCAN with spin–orbit coupling, by independent particles, with the shift that would give HSE06's gap without the coupling, and without excitons, local fields or phonons", "program": "dft", "known_error": "In our tests it missed 15 measured gaps of compounds of Tl, Pb or Bi by 0.4 eV on average, mostly too low, and eight refractive indices were 4% too high."}, "notes": ["Each transition is smeared by 0.1 eV, which limits how well an onset is placed.", "The onsets share the error of HSE06's gap. In our tests on nine compounds of Pd, Pt or Ir without moments, none an oxide, fluoride or chloride, HSE06 missed the measured gap by 0.3 eV on average, either way.", "The remaining notes are on the crystal's structure and ground state.", "The ground state's two gaps alone don't show whether spin–orbit coupling has inverted the bands.", "Without spin–orbit coupling, the gap in r²SCAN of a compound of Pb, Bi or Po can be far wider than the real one, as it is in PbTe and Bi₂Te₃."], "values": {"refractive_index_at_long_wavelengths": 5.82, "electronic_permittivity": 33.9, "refractive_index_at_589_nm": 4.04, "refractive_index_at_589_nm_by_polarisation": {"across c": 4.04, "along c": 4.05}, "birefringence_at_long_wavelengths": 0.207, "birefringence_at_589_nm": 0.011, "abbe_number": null, "onset_of_direct_absorption_at_1_per_μm_eV": 0.31, "onset_above_band_gap_eV": 0.05, "onset_of_direct_absorption_at_10_per_μm_eV": 0.7, "direct_absorption_at_589_nm_per_μm": 50, "efficiency_of_an_ideal_solar_cell_0.5_μm_thick_by_direct_absorption_percent": 3.2}, "structure": {"cell": {"a": 6.358, "c": 12.828}, "sites": [["Mg", "4a", 0, 0, 0], ["Ti", "4b", 0, 0, 0.5], ["Pd", "8d", 0.2705, 0.25, 0.125], ["Bi", "8c", 0, 0, 0.2444]], "relaxed_in": "r²SCAN", "starting_structure": "a calculated one from the Open Quantum Materials Database"}, "ground_state": {"method": "r²SCAN", "program": "dft", "energy_above_hull_meV_per_atom": 0, "magnetic_order": "none"}, "notes_on_the_results": {"notes": ["Every transition is moved up by 0.07 eV, which without the coupling would make the least direct gap 0.21 eV, as in HSE06. The coupling widens r²SCAN's least direct gap by 0.05 eV, to 0.18 eV, which the shift makes 0.26 eV. It widens r²SCAN's band gap by 0.05 eV, and the same change turns the 0.21 eV in HSE06 into 0.26 eV.", "Some polarisation reaches 1 per μm at 0.26 eV, and at 0.35 eV all of them do, a spread of 0.09 eV. By axis, it is first reached at 0.35 eV across c and 0.26 eV along c.", "Up to 7 eV, the mean ε₂, smoothed by 0.1 eV, has peaks of 26 at 1.2 eV and 24 at 2.5 eV.", "Light of 589 nm lies above the direct gap, so the index there is the real part of a complex one, which we haven't tested and which can change fast with the wavelength. The mean index doesn't rise from 656 nm to 486, where it is 4.07 and 3.84, so it has no Abbe number.", "Sunlight (AM1.5G) offers 69.0 mA/cm² above the band gap of 0.26 eV, of which a film 500 nm thick on a mirror, with no reflection at its front, absorbs 68.5. With only the radiative loss of a perfect absorber with that gap, a film's efficiency would be 3.2%.", "Without the coupling, by the same functional and shift, absorption would reach 1 per μm at 0.28 eV, which is 0.07 eV above its band gap of 0.21 eV; the spread between polarisations would be 0.11 eV; at 589 nm the absorption would be 50 per μm and the index 4.46; a film's efficiency would be 1.7%."]}, "run_times": {"this_property": ["r²SCAN single point (12 atoms, 32 k-points): 9 s on 4 vCPUs (Intel Xeon).", "HSE06 single point with band energies, 3 runs (12 atoms, 75 k-points): from 49 s (bands at 5 k-points) to 55 s (bands at 3 k-points) on 16 vCPUs (AMD EPYC), summing to 2.6 min.", "r²SCAN+SOC single point with band energies (12 atoms, 75 k-points, with a search for the band edges over many further k-points): 21 s on 16 vCPUs (AMD EPYC).", "r²SCAN+SOC ground state and band symmetries (12 atoms, 4×4×4 k-mesh): 50 s on 16 vCPUs (AMD EPYC).", "r²SCAN+SOC single point with independent-particle optics (12 atoms, 147 k-points, 3,969-point k-mesh for the optics, 336 bands): 14 min on 16 vCPUs (AMD EPYC).", "r²SCAN single point with independent-particle optics (12 atoms, 147 k-points, 3,969-point k-mesh for the optics, 168 bands): 1.9 min on 16 vCPUs (AMD EPYC).", "r²SCAN single point with independent-particle optics (12 atoms, 147 k-points, 168 bands, k·p interpolation between the k-points): 2.1 min on 4 vCPUs (AMD EPYC).", "Together these used 5.5 vCPU-hours."]}}